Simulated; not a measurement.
{"formula": "Pd2CuZn", "space_group": "Fm-3m", "property": "optical response and colour of a metal", "method": {"name": "r²SCAN", "program": "dft", "known_error": "In our tests on 21 metals, its reflectance near 633 nm missed the measured one by 4 percentage points in the median, but by 19 to 28 in copper, TiN and AuAl₂, and in an earlier test by 38 in VN."}, "notes": ["The spectrum is that of independent particles, without local fields or spin–orbit coupling. The free electrons' damping isn't calculated, but taken as 0.1 eV. The transitions between bands are smeared by 0.1 eV, and their lifetimes, which would smooth peaks and dips, are left out.", "A reflectance is a flat surface's at normal incidence, and the colour is that of its mirror reflection in daylight. They and ε are means over polarisations. The film is free-standing and has that mean ε, and the sunlight is AM1.5G. The sphere is far smaller than the wavelength, and a value for a range is a mean over photon energy.", "r²SCAN puts the filled d bands of Cu too high, so any transitions from them begin too low, in a true metal by some tenths of an eV.", "The lowest plasmon is taken as the first energy at which ε₁ rises through zero with an ε₂ under 2, or under 5 if that zero is sharp."], "structure": {"cell": {"a": 6.001}, "sites": [["Pd", "8c", 0.25, 0.25, 0.25], ["Cu", "4a", 0, 0, 0], ["Zn", "4b", 0.5, 0.5, 0.5]], "relaxed_in": "r²SCAN", "starting_structure": "a calculated one from the Open Quantum Materials Database"}, "values": {"unscreened_plasma_energy_of_free_electrons_eV": 5.87, "lowest_plasmon_eV": null, "interband_onset_eV": null, "reflectance_percent": {"450 nm": 54, "550 nm": 59, "633 nm": 64, "650 nm": 64}, "permittivity_at_633_nm": {"ε1": -9.1, "ε2": 19}, "interband_ε2": {"0.5 eV": 17, "0.75 eV": 23, "1 eV": 28, "1.25 eV": 30, "1.5 eV": 24, "2 eV": 17, "3 eV": 9.6, "5 eV": 5.6}, "plasmonic_quality_−ε1/ε2_at_633_nm": 0.49, "colour_CIELAB": {"L*": 81, "a*": 1, "b*": 5, "C*": 5}, "sunlight_absorbed_by_an_opaque_piece_percent": 37, "daylight_through_a_10_nm_film_percent": 28, "absorption_of_a_small_sphere_in_water_um2_per_um3": {"400 to 700 nm": 21, "700 to 1350 nm": 5.1}, "mean_interband_ε2_from_800_to_2500_nm": 26}, "ground_state": {"method": "r²SCAN", "program": "dft", "energy_above_hull_meV_per_atom": 0, "magnetic_order": "none"}, "notes_on_the_results": {"notes": ["The mean ε₁ first rises through zero at 6.19 eV, but with an ε₂ of 3.7 that is too damped to count as a plasmon. With such a loss a zero counts only if its width is under a fifth of its energy, and this one's width is 3.99 eV. The mean ε has no plasmon up to 24 eV.", "Up to 8 eV, the mean ε₂ of the transitions between bands has a local peak of 30 at 1.2 eV. It is already over 1 at 0.3 eV, the lowest energy that is looked at, so no onset is given.", "The absorption of a small sphere of it in water has no strong, clear peak between 0.5 and 5 eV, but rises to 80 μm² per μm³ by 5 eV. The sphere's plasmon needs ε₁ near −3.5 and a small ε₂."]}, "run_times": {"this_property": ["r²SCAN single point with independent-particle optics (4 atoms, 10×10×10 k-mesh, 28 empty bands): 1.9 min on 4 vCPUs (AMD EPYC)."]}}